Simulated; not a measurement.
{"formula": "Ge12Si17P3", "space_group": "P1", "property": "orbital make-up of the electronic states", "method": {"name": "r²SCAN, with Löwdin's projections of the states", "program": "our DFT code", "known_error": "In our tests on 61 crystals, our DFT code and VASP agreed within 0.05 eV on a centre and 1 point on a share nine times in ten, but another choice of orbitals often changes a share by 10 to 60% of itself, and typically moves a centre by 0.1 eV, or by 0.3 for an early metal's d and 0.7 for a metal's p."}, "notes": ["Our DFT code projects the states on free atoms' orbitals, made orthogonal by Löwdin's method, and our own script averages over energy, so counts and shares are approximate.", "A shell's centre is the mean energy of the middle 80% of its filled states, over all its element's atoms, and its marks are the means around their 10% and 90% points. Its count includes its share of the bonds, so a formally empty shell has one too.", "Energies are from the Fermi level, and states are counted down to −17 eV. A shell may have gaps between its marks, so its centre is a mean and needn't be a level. Weight in a distant band can pull a mark far out, and the centre too.", "Densities of states are of both spins, and are converged to about 5%, except beside narrow peaks and in dips. Those at the Fermi level are averaged over about 0.1 eV, so beside a steep edge they take in its tail.", "The rest of the states lies in shells that aren't named, such as most elements' outer s, or in no orbital, as between the atoms."], "structure": {"cell": {"a": 6.677, "b": 10.267, "c": 10.461, "alpha": 80.37, "beta": 71.54, "gamma": 83.87}, "sites": [["Ge", "1a", 0, 0, 0], ["Ge", "1a", 0.0014, 0.3789, 0.87], ["Ge", "1a", 0.1074, 0.9594, 0.7661], ["Ge", "1a", 0.1162, 0.0885, 0.3986], ["Ge", "1a", 0.125, 0.4622, 0.2582], ["Ge", "1a", 0.492, 0.9418, 0.6915], ["Ge", "1a", 0.4948, 0.3236, 0.5537], ["Ge", "1a", 0.4957, 0.1992, 0.9398], ["Ge", "1a", 0.6121, 0.0132, 0.0845], ["Ge", "1a", 0.6225, 0.1507, 0.7051], ["Ge", "1a", 0.6245, 0.8972, 0.458], ["Ge", "1a", 0.9932, 0.5173, 0.4938], ["Si", "1a", 0.1183, 0.7228, 0.5127], ["Si", "1a", 0.1187, 0.2065, 0.0207], ["Si", "1a", 0.1183, 0.3408, 0.637], ["Si", "1a", 0.1242, 0.5844, 0.8852], ["Si", "1a", 0.4947, 0.6991, 0.4272], ["Si", "1a", 0.4989, 0.5706, 0.804], ["Si", "1a", 0.4964, 0.0693, 0.3141], ["Si", "1a", 0.4992, 0.8097, 0.0472], ["Si", "1a", 0.5058, 0.4466, 0.1801], ["Si", "1a", 0.6143, 0.5303, 0.573], ["Si", "1a", 0.6217, 0.273, 0.3213], ["Si", "1a", 0.6231, 0.405, 0.9513], ["Si", "1a", 0.6265, 0.6491, 0.1967], ["Si", "1a", 0.9934, 0.2558, 0.2458], ["Si", "1a", 0.9991, 0.7521, 0.7432], ["Si", "1a", 0.9981, 0.1404, 0.6242], ["Si", "1a", 1.003, 0.6322, 0.1079], ["P", "1a", 0.1505, 0.8176, 0.1094], ["P", "1a", 0.6333, 0.7643, 0.8237], ["P", "1a", 0.9909, 0.8894, 0.3863]], "relaxed_in": "r²SCAN", "starting_structure": "a calculated one from the Open Quantum Materials Database"}, "values": {"filled_shells": {"Ge 4s": {"electrons_per_atom": 1.3, "centre_eV": -10.28, "lower_mark_eV": -13.0, "upper_mark_eV": -5.8}, "Ge 4p": {"electrons_per_atom": 2.7, "centre_eV": -4.76, "lower_mark_eV": -10.1, "upper_mark_eV": -2.3}, "Si 3p": {"electrons_per_atom": 2.7, "centre_eV": -4.97, "lower_mark_eV": -10.1, "upper_mark_eV": -2.4}, "P 3p": {"electrons_per_atom": 3.6, "centre_eV": -5.05, "lower_mark_eV": -9.5, "upper_mark_eV": -1.6}}, "states_at_the_fermi_level_per_eV_per_atom": 0.18, "mean_states_per_eV_per_atom_in_ranges_from_the_fermi_level": {"−1.5 to 0 eV": 0.072, "−0.3 to 0 eV": 0.1, "0 to 0.3 eV": 0.25, "0 to 1.5 eV": 0.48}, "shares_at_the_fermi_level_percent": {"Si 3p": 35, "Ge 4p": 19, "Ge 4s": 13, "P 3p": 6, "the rest": 27}, "states_at_the_fermi_level_per_eV_per_atom_of_its_element": {"Ge 4s": 0.066, "Ge 4p": 0.094, "Si 3p": 0.12, "P 3p": 0.11}}, "ground_state": {"method": "r²SCAN", "program": "our DFT code", "energy_above_hull_meV_per_atom": 81, "magnetic_order": "none"}, "notes_on_the_results": {"notes": ["Within 1.5 eV of the Fermi level the density of states, per eV and atom and averaged over about 0.1 eV, is highest (0.65) at +1.25 eV. Unaveraged, it is under 0.002, as in a gap or a very light band, from about −0.64 to −0.39 eV."]}, "run_times": {"this_property": ["Our DFT code, r²SCAN single point with density of states (32 atoms, 96 k-points, 539-point k-mesh for the density of states): 14 min on 16 vCPUs (AMD EPYC)."]}}